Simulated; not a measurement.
{"film": "amorphous In–Ga–Zn oxide (In:Ga:Zn = 2:1:2)", "defect": "one added H", "method": "Plane-wave PAW DFT in VASP 6.6.1, with the potentials In_d, Ga_d_GW, Zn, O and H, at 450 eV, in a periodic amorphous cell of about 72 metal atoms, made self-consistent at the one k-point (¼, ¼, ¼). Each run begins with a rough one in PBEsol, which in a charged cell gives a BRMIX warning, as it starts from neutral atoms. Every run is a single point at a structure that r²SCAN relaxed in our DFT code, in a cell that a learned potential had quenched. A defect's structure is a minimum from a search about one site. It needn't be the lowest there, nor its charge the stable one. The cell has one defect for about 100 O, and a uniform background cancels any charge. Its O are matched to the perfect film's by the least movement, which also names any vacant site, and a distance from the defect is from the nearest of that site and its H. r²SCAN and LAK are meta-GGAs, and HSE06 is a screened hybrid. A quadrupole coupling, as NMR sees it, is C_Q = eQV_zz/h, where V_zz is the largest principal value in size of the electric field gradient at the nucleus, with the atoms at rest and no spin. η is that tensor's asymmetry, from 0 to 1, and near 1 the sign of C_Q means little. Q is 2.85783 for ²H, −25.58 for ¹⁷O, 772 for ¹¹⁵In, 107 for ⁷¹Ga and 122 for ⁶⁷Zn, in mb (Pyykkö, Mol. Phys. 116, 1328, 2018), the last good to 8%. The cores are frozen, so their polarisation is left out. The atoms described are any H, any hydroxyl's O, the nearest metal to any H on metal and, where electrons are trapped, the nearby metal or pair of metals whose spheres gain most s electrons in r²SCAN. Beside an H, those must also match the metals that hold the electrons in our DFT code. If that leaves no O or no metal, the most changed one is added, which is that within 4 Å whose 1s level the defect moves most, up or down. In, Ga and Zn count as bonded to O within 2.65, 2.35 and 2.5 Å, and to H within 2.45, 2.2 and 2.25, and H to O within 1.3.", "film's_making": "The film is modelled by 7 cubic, periodic and stoichiometric cells of 161 atoms, with no surface and no hydrogen of their own. A learned potential cooled each from a melt, at 10 K/ps from 1,900 to 700 K, at no pressure. 1 more of this film's cells was dropped for beginning to crystallise. r²SCAN relaxed the cells to zero pressure, though a cube keeps a shear stress of about 1 GPa, and aged them: it put a vacancy (neutral, and +2) or a proton at each O, or a hydride beside each metal atom, relaxed, undid that and relaxed again, and kept any form that was over 0.04 eV lower with no O–O or metal–metal bond. A wider search can still find lower ones. A sputtered or ALD film isn't made so, and its structure may differ.", "known_errors": "Against PySCF's r²SCAN with all electrons in 11 small molecules, the gradients at In, Ga and Zn were on average 10 to 12% too small with the usual potentials, and 2 to 4% with semicore ones, which free the next s and p shells. With either they were about 4% too small at O, and 3% too large at H. In four cells of amorphous InGaZnO₄, semicore potentials raised In's by 10%, Ga's by 9% and Zn's by 4%. No value here is corrected for that. In five defects' cells with the usual potentials, a cutoff of 600 eV or four k-points moved an element's in r²SCAN by under 1% on average. No larger cell was tried, and no second code has repeated a film.", "lab_check": "Against seven measured couplings of Zn, Ga and O in crystalline oxides and hydroxides, r²SCAN's median miss was 20%, which misses our bar of 15%, LAK's 20% and HSE06's 18%. r²SCAN's were 20 to 26% too small at three Ga, 43% at the one Zn, and up to 17% too large at three O. With semicore potentials, which we tried afterwards, its median miss was 18%. We found none at In or H, or in a film.", "series": "Quadrupole couplings: added H atoms in amorphous In–Ga–Zn oxide (In:Ga:Zn = 2:1:2)", "cell": {"name": "cell 6, site 137", "atoms_with_no_defect": "In28 Ga14 Zn28 O91", "side_Å": 12.82, "film's_density_g/cm³": 6.03}, "charge": "−1", "hydrogen_is": "a hydroxyl", "atoms_within_4_Å_of_the_defect_or_described_below,_by_their_numbers_in_this_cell,_xyz_in_Å": "H 161: 0.00 0.00 0.00; O 104: -0.90 -0.42 0.09; O 93: 1.51 0.60 -0.54; Zn 64: -0.72 -2.34 -0.51; In 4: -1.66 0.00 -2.08; In 26: 2.08 1.23 1.39; In 23: -2.75 0.42 1.21; O 101: -0.60 -1.73 -2.46; O 118: -0.70 1.73 -2.46; Zn 59: 1.18 1.86 -2.19; O 108: 0.87 -3.02 0.25; O 114: 2.22 -0.69 2.18; In 20: 3.04 -0.58 -1.28; In 13: 0.89 -2.36 2.22; O 140: -3.32 -0.03 -0.88; In 6: -1.58 3.00 1.26; O 137: -1.20 -2.49 2.35; O 106: 0.95 1.48 3.30; O 92: -2.58 -2.98 -0.12", "about_this_form": ["Its H is bonded as at charge +1, and metals nearby trap the two further electrons. Except in Ga-rich films with no In, such forms nearly always lie over their site's form at +1 in HSE06, even with the Fermi level at the conduction edge.", "The film doesn't go back once this defect is undone, so its changes include a lasting rearrangement."], "nuclei": [{"nucleus": "²H of atom 161", "is": "a hydroxyl's H", "neighbours_(and_how_many_O_each_metal_has)": "nearest O at 0.991 and 1.71 Å; its O has Zn at 2.02 Å (5 O), In at 2.33 Å (5 O), In at 2.33 Å (5 O)", "C_Q_MHz": {"r²SCAN": 0.219, "LAK": 0.217, "HSE06": 0.22}, "η": {"r²SCAN": 0.03, "LAK": 0.03, "HSE06": 0.03}}, {"nucleus": "¹⁷O of atom 104", "is": "a hydroxyl's O", "neighbours_(and_how_many_O_each_metal_has)": "Zn at 2.02 Å (5 O), In at 2.33 Å (5 O), In at 2.33 Å (5 O); H at 0.991 Å", "from_the_defect_Å": 0.99, "in_the_perfect_film": "In at 2.07 Å (5 O), In at 2.10 Å (6 O), In at 2.12 Å (5 O)", "moved_from_there_Å": 2.12, "in_the_perfect_film_in_r²SCAN": {"C_Q_MHz": 4.99, "η": 0.13}, "C_Q_MHz": {"r²SCAN": -4.86, "LAK": -5.11, "HSE06": -4.93}, "η": {"r²SCAN": 0.51, "LAK": 0.44, "HSE06": 0.5}}, {"nucleus": "¹¹⁵In of atom 6", "is": "a metal with a share of the trapped electrons", "neighbours": "O at 2.14, 2.20 and 2.27 Å; nearest metal In at 2.84 Å", "from_the_defect_Å": 3.62, "in_the_perfect_film": "O at 2.07, 2.14, 2.15, 2.15 and 2.24 Å; nearest metal Ga at 2.94 Å", "moved_from_there_Å": 0.76, "s_electrons_gained_in_r²SCAN": 0.22, "in_the_perfect_film_in_r²SCAN": {"C_Q_MHz": 254, "η": 0.55}, "C_Q_MHz": {"r²SCAN": -306, "LAK": -322, "HSE06": -326}, "η": {"r²SCAN": 0.67, "LAK": 0.63, "HSE06": 0.65}}, {"nucleus": "¹¹⁵In of atom 23", "is": "a metal with a share of the trapped electrons", "neighbours": "O at 2.17, 2.21, 2.28, 2.29 and 2.33 Å; nearest metal In at 2.84 Å", "from_the_defect_Å": 3.04, "in_the_perfect_film": "O at 2.10, 2.17, 2.19, 2.23, 2.26 and 2.33 Å; nearest metal Ga at 3.22 Å", "moved_from_there_Å": 0.46, "s_electrons_gained_in_r²SCAN": 0.06, "in_the_perfect_film_in_r²SCAN": {"C_Q_MHz": 216, "η": 0.15}, "C_Q_MHz": {"r²SCAN": -101, "LAK": -109, "HSE06": -111}, "η": {"r²SCAN": 0.47, "LAK": 0.42, "HSE06": 0.45}}], "other_atoms_within_4_Å": {"columns": "the atom (and its neighbours), its distance from the defect in Å, C_Q in MHz in the perfect film in r²SCAN, the same here in r²SCAN, LAK and HSE06, and η here in r²SCAN", "rows": ["O 93 (In2Zn) 1.71 -4.37 4.28 4.04 4.49 0.88", "Zn 64 (5 O, was 4 O) 2.50 33.3 -17.2 -17.5 -17.9 0.42", "In 4 (5 O, was 4 O) 2.66 -225 209 209 220 0.52", "In 26 (5 O) 2.79 159 287 282 301 0.43", "O 101 (InGaZn2) 3.07 2.89 2.60 2.46 2.73 0.82", "O 118 (InZn2) 3.09 5.20 5.46 5.02 5.73 0.30", "Zn 59 (4 O) 3.11 -18.6 -25.8 -26.1 -27.0 0.41", "O 108 (In2Zn) 3.15 4.47 4.33 3.91 4.61 0.89", "O 114 (In3Zn) 3.19 4.76 -3.73 -3.54 -3.91 0.91", "In 20 (4 O) 3.35 235 196 194 211 0.41", "In 13 (5 O) 3.36 124 -67 -66 -73 0.69", "O 140 (In3Zn) 3.44 -3.46 -2.33 -2.16 -2.49 0.76", "O 137 (InGa2, was In2Ga2) 3.63 1.81 4.72 4.35 4.97 0.61", "O 106 (In2Zn2) 3.74 2.07 2.64 2.40 2.83 0.84", "O 92 (InGaZn2) 3.94 1.99 1.56 1.51 1.64 0.68"]}, "run_times": ["r²SCAN ground state, with core levels and field gradients, in VASP, 2 runs (161 to 162 atoms): 481 to 740 s each on 16 vCPUs (AMD EPYC, Intel Xeon).", "LAK ground state, with core levels and field gradients, in VASP (162 atoms): 687 s on 16 vCPUs (Intel Xeon).", "HSE06 ground state, with core levels and field gradients, in VASP (162 atoms): 4,075 s on 16 vCPUs (AMD EPYC)."]}